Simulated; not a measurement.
{"formula": "Cs(O2)4", "space_group": "C2/m", "property": "magnetic ground state among collinear orders", "method": {"name": "r²SCAN", "program": "dft", "known_error": "On oxides and halides that come out as metals without a U in our tests, it told rightly whether a magnet has a net moment or is an antiferromagnet in 25 of 44, and gave moments to 32 of 38 that have no magnetic order. Its competing phases and elements may have used any of our builds. Put on one zero, their energies agreed within 0.13 meV per atom in nine of ten, but about one magnetic run in fifty ended in another state."}, "notes": ["The moments are spins alone, and a site's is that within a sphere whose radius is about 0.4 of its atom's shortest bond.", "A label such as O1 counts that element's sites, in the structure's order.", "r²SCAN can give a metal moments that are too large, or that the real one lacks, and can choose the wrong order."], "caution": "Some of these results are doubtful; see the notes after them.", "structure": {"cell": {"a": 8.828, "b": 6.912, "c": 5.983, "beta": 124.32}, "sites": [["Cs", "2a", 0, 0, 0], ["O", "8j", 0.046, 0.4112, 0.7703], ["O", "8j", 0.2021, 0.0896, 0.662]], "relaxed_in": "r²SCAN", "starting_structure": "a guess, made by putting other elements into another crystal's structure, and relaxing or resizing it with learned potentials"}, "values": {"magnetic_order": "antiferromagnetic", "kind_of_order_is_decided_in_this_method": false, "net_moment_μB_per_formula_unit": 0.0, "site_moments_μB": {"O1": [0.5, -0.5], "O2": [0.5, -0.5]}}, "ground_state": {"method": "r²SCAN", "program": "dft", "energy_above_hull_meV_per_atom": 0}, "notes_on_the_results": {"notes": ["By their coarse meshes of k-points, the list's energies can be several meV off.", "The crystal's relaxation began in space group C2 with 9 atoms in the primitive cell, and ended within 0.03 Å of the higher symmetry of space group C2/m.", "The magnetic order is undecided, since the lowest states are too close to rank with confidence. One of them has a net moment of 3.0 μB per formula unit, and the values are for another. Spins are parallel out to 1.24 Å, and opposed in all of the O1–O2 pairs at 2.72 Å and in none at 2.82 Å.", "This is the lowest state found from 28 collinear starts. The list's distances and energies, per O, are from rougher runs with fewer k-points, on one structure from earlier in the search, far from the final one. With the two compared states relaxed and with the full k-points, this state lies 19.5 meV per O below the state that parallel spins led to. Some spins of a parallel start turned over by themselves, so there is no relaxed parallel state to compare with. The list leaves out further states, from −12.3 up.", "The crystal's O₂ or O₃ groups have unpaired electrons, which r²SCAN spreads into a band. The superoxides of K, Rb and Cs are really insulators (Kováčik et al., 2012, arXiv:1206.1423), and this crystal may well be one too."]}}